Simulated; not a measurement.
{"formula": "LaZnSbO", "space_group": "P4/nmm", "property": "band gap under pressure", "method": {"name": "r²SCAN, from cells of slightly less and more volume with the shape and atoms relaxed, at 0 K", "program": "dft", "known_error": "In our tests of r²SCAN on nine mostly stiff crystals without moments, the gap's dE/d ln V was on average 1.0 eV from the measured one and its dE/dP 7 meV per GPa, though a soft crystal's error per GPa can be many times that."}, "notes": ["The remaining notes are on the crystal's structure and ground state.", "With spin–orbit coupling a gap in r²SCAN is usually too narrow, so it needn't be nearer the real one than the gap without."], "caution": "Some of these results are doubtful; see the notes after them.", "structure": {"origin_choice": 2, "cell": {"a": 4.228, "c": 9.602}, "sites": [["La", "2c", 0.25, 0.25, 0.3796], ["Zn", "2a", 0.75, 0.25, 0], ["Sb", "2c", 0.25, 0.25, 0.8226], ["O", "2b", 0.75, 0.25, 0.5]], "relaxed_in": "r²SCAN", "starting_structure": "a calculated one from the Materials Project"}, "values": {"gap_slope_with_pressure_meV_per_GPa": -11.8, "gap_slope_with_log_volume_eV": 0.76, "least_direct_gap_slope_with_log_volume_eV": 0.76, "hydrostatic_bulk_modulus_GPa": 64.0}, "ground_state": {"method": "r²SCAN", "program": "dft", "energy_above_hull_meV_per_atom": 0, "band_gap_eV": 0.2, "band_gap_with_spin_orbit_eV": 0.0, "magnetic_order": "none"}, "notes_on_the_results": {"notes": ["With 1% less and more volume (steps of 0.01 in ln V), and the shape and atoms relaxed, the pressure changes by +0.66 and −0.62 GPa, which is a bulk modulus of 64.0 GPa. Each 1% of volume changes a by 0.24% and c by 0.53%.", "The r²SCAN gap changes by −8 meV when squeezed and by +7 meV when stretched, so dE/d ln V is 0.76 eV and dE/dP is −11.8 meV per GPa.", "The gap stays direct, so the least direct gap has nearly the same slope.", "A slope of under 1 eV in the volume is within the method's error, so even its sign is unsure.", "Spin–orbit coupling closes the gap in r²SCAN, so these values, which leave it out, may be far off.", "The remaining notes are on the crystal's structure and ground state.", "In r²SCAN, a gap as narrow as this crystal's is often half the real one, or less."]}, "run_times": {"this_property": ["r²SCAN relaxation in a fixed cell, 5 runs (8 atoms, 256 k-points): from 12 s (1 step) to 23 s (3 steps) on 4 vCPUs, summing to 91 s.", "r²SCAN single point with band energies, 3 runs (8 atoms, 128 k-points, bands at 91 k-points): 15 s each on 4 vCPUs (AMD EPYC), summing to 45 s.", "Together these used 9.1 vCPU-minutes."]}}